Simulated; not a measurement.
{"formula": "C18H18ClFeN", "space_group": "P-1", "property": "vacancy", "of": {"defect": "H vacancy", "site": ["H", "2i", 0.2543, 0.1621, 0.5176], "charge": 0}, "method": {"name": "r²SCAN+rVV10 supercell, relaxed in a fixed cell", "program": "dft", "known_error": "In 25 pure metals the vacancy's energy was 0.3 eV from the measured one on average and up to 1.1 eV off, and five vacancies other than O's in compounds with a gap were 0.2 to 1.1 eV too low; no alloy or metallic compound was checked, and of magnetic compounds only two oxides, whose O vacancies were 0.3 and 0.9 eV too high."}, "notes": ["It is in a supercell of 156 atoms that repeats every 10.7 Å.", "In the compound the chemical potential of H is at most its element's, and wherever it is lower, the vacancy costs less by as much.", "Only the neutral defect was calculated, though in a crystal with a gap a charged one may cost less.", "An element's sites are numbered in the order in which the structure lists them.", "The remaining notes are on the crystal's structure and ground state.", "In a crystal of molecules, the gap in r²SCAN+rVV10 was typically 35 to 45% narrower than by G₀W₀ in our tests."], "values": {"formation_energy_with_its_atom_put_in_its_element_eV": 1.59, "the_same_with_no_atom_moved_eV": 2.03, "element_as": "H₂ molecules", "change_of_net_moment_muB": 1.0}, "structure": {"cell": {"a": 7.979, "b": 10.107, "c": 10.292, "alpha": 116.68, "beta": 90.22, "gamma": 107.57}, "sites": [["N", "2i", 0.2484, 0.323, 0.447], ["H", "2i", 0.0078, 0.7368, 0.9462], ["H", "2i", 0.0699, 0.4964, 0.8112], ["H", "2i", 0.0367, 0.7388, 0.4669], ["H", "2i", 0.0478, 0.3644, 0.3517], ["H", "2i", 0.0954, 0.0224, 0.6051], ["H", "2i", 0.1418, 0.2292, 0.2273], ["H", "2i", 0.196, 0.544, 0.0338], ["H", "2i", 0.2368, 0.2727, 0.8744], ["H", "2i", 0.2218, 0.6056, 0.5278], ["H", "2i", 0.2543, 0.1621, 0.5176], ["H", "2i", 0.2641, 0.4333, 0.3133], ["H", "2i", 0.2995, 0.9905, 0.1057], ["H", "2i", 0.3678, 0.9252, 0.4871], ["H", "2i", 0.4103, 0.1803, 0.4006], ["H", "2i", 0.4335, 0.3446, 0.6807], ["H", "2i", 0.467, 0.8076, 0.2178], ["H", "2i", 0.4676, 0.8177, 0.9776], ["H", "2i", 0.4755, 0.4304, 0.076], ["Fe", "2i", 0.12, 0.8085, 0.2352], ["C", "2i", 0.022, 0.8221, 0.0602], ["C", "2i", 0.0324, 0.0521, 0.7022], ["C", "2i", 0.0588, 0.5958, 0.2313], ["C", "2i", 0.1074, 0.1827, 0.845], ["C", "2i", 0.1151, 0.7206, 0.379], ["C", "2i", 0.1445, 0.0334, 0.2922], ["C", "2i", 0.1767, 0.9553, 0.1445], ["C", "2i", 0.1719, 0.3389, 0.3291], ["C", "2i", 0.1997, 0.6172, 0.1498], ["C", "2i", 0.2733, 0.1752, 0.4185], ["C", "2i", 0.2848, 0.5936, 0.613], ["C", "2i", 0.2908, 0.8196, 0.3891], ["C", "2i", 0.3109, 0.4511, 0.5833], ["C", "2i", 0.3412, 0.7202, 0.7534], ["C", "2i", 0.3432, 0.7562, 0.2472], ["C", "2i", 0.4004, 0.447, 0.6994], ["C", "2i", 0.425, 0.7162, 0.8694], ["C", "2i", 0.4542, 0.5766, 0.8381], ["Cl", "2i", 0.3026, 0.8926, 0.7847]], "relaxed_in": "r²SCAN+rVV10", "starting_structure": "a measured one from the Crystallography Open Database"}, "ground_state": {"method": "r²SCAN+rVV10", "program": "dft", "energy_above_hull_meV_per_atom": 211, "magnetic_order": "none"}, "notes_on_the_results": {"notes": ["Of the sites that DFT relaxed, the cheapest is H10.", "Relaxing moves the nearest atom, C, by 0.23 Å outwards. The distances that shorten by 0.4 Å or more, to under 3.6 Å, are 1 H–H from 2.57 to 2.15 Å and 1 H–H from 3.75 to 3.33 Å.", "The crystal's gap in r²SCAN+rVV10 is 3.09 eV, and the vacancy leaves 1.0 electrons in it, about 0.9 eV above the valence band, and 1.0 empty states in it, about 2.5 eV above the valence band.", "A learned potential (PET-OMat) gave DFT its first guesses, and found no other low minimum by pushing the atoms around this vacancy. From the undistorted crystal, DFT reached the same energy. Also relaxed: H14, 0.06 eV higher (its largest move is C's 0.47 Å and its highest filled level lies about 1.1 eV above the valence band); H11, 0.14 eV higher (its largest move is H's 1.30 Å and its highest filled level lies about 1.2 eV above the valence band); H4, 0.14 eV higher (its largest move is H's 0.58 Å and its highest filled level lies about 1.2 eV above the valence band). H6 doesn't count, since on relaxing a neighbour moves into the vacancy. Further sites were relaxed only with that potential, which puts H13, H5, H16 and 9 more higher, though it can misrank them, but can't rule out H9.", "The remaining notes are on the crystal's structure and ground state.", "Its volume ends 7% smaller than in the measured structure from which it began. The calculation leaves out thermal and zero-point expansion."]}, "run_times": {"this_property": ["Choice of a supercell: 1 s on 16 vCPUs (Intel Xeon).", "The learned potential PET-OMat, relaxations of a supercell with a vacancy (155 atoms, 18 defect positions): 11 min on 16 vCPUs (Intel Xeon).", "r²SCAN+rVV10 relaxation in a fixed cell, 23 runs (6 k-points): from 32 s (155 atoms, 11 steps) to 6.2 min (155 atoms, spin-polarised, 11 steps) on 16 vCPUs, summing to 35 min.", "r²SCAN+rVV10 single point, 34 runs: from 12 s (78 atoms, 24 k-points) to 97 s (155 atoms, 6 k-points, spin-polarised) on 16 vCPUs, summing to 21 min.", "Together these used 18 vCPU-hours.", "Its runs, timed or not, include those on the perfect crystal, but not any shared ones behind its element's energy."]}}